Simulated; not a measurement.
{"formula": "GeS2", "space_group": "P2_1/c", "property": "point defect", "of": {"defect": "S vacancy", "site": ["S", "4e", 0.3332, 0.0257, 0.8006]}, "method": {"name": "DD-RSH-CAM supercell at one k-point, with the atoms held where r²SCAN+rVV10 left them after a search in PBEsol, and corrected for its size", "program": "VASP 6.6.1, with our DFT code for the band gap and the permittivities, and pydefect 0.10.1 for the correction", "known_error": "Seven anion vacancies' levels were 0.2 eV from measured ones on average."}, "notes": ["Only the nearest neighbours are listed, so longer bonds may be left out.", "The remaining notes are on the crystal's structure and ground state.", "A real form can lie above another if it is made at high pressure or temperature. DFT can also misrank two forms, as r²SCAN puts rutile above anatase, and hcp Co above bcc.", "The gap in r²SCAN+rVV10 is typically 20 to 30% too narrow, by our tests."], "caution": "Some of these results are doubtful; see the notes after them.", "values": {"host_band_gap_eV": 4.39, "stable_charges": [2, 0, -1, -2], "transition_levels": [{"charges": "+2/0", "above_valence_band_eV": 1.1, "below_conduction_band_eV": 3.29}, {"charges": "0/-1", "above_valence_band_eV": 3.56, "below_conduction_band_eV": 0.82}, {"charges": "-1/-2", "above_valence_band_eV": 3.65, "below_conduction_band_eV": 0.74}]}, "structure": {"cell": {"a": 6.719, "b": 16.122, "c": 11.445, "beta": 90.79}, "sites": [["Ge", "4e", 0.1576, 0.1527, 0.279], ["Ge", "4e", 0.1734, 0.6925, 0.7761], ["Ge", "4e", 0.329, 0.1516, 0.7208], ["Ge", "4e", 0.3399, 0.5026, 0.7045], ["S", "4e", 0.0731, 0.1691, 0.5998], ["S", "4e", 0.1686, 0.6772, 0.2133], ["S", "4e", 0.1763, 0.6091, 0.622], ["S", "4e", 0.2213, 0.0364, 0.3779], ["S", "4e", 0.2727, 0.1129, 0.1053], ["S", "4e", 0.3293, 0.2442, 0.8633], ["S", "4e", 0.3332, 0.0257, 0.8006], ["S", "4e", 0.4202, 0.6677, 0.9019]], "relaxed_in": "r²SCAN+rVV10", "starting_structure": "a measured one from the Crystallography Open Database"}, "ground_state": {"method": "r²SCAN+rVV10", "program": "our DFT code", "energy_above_hull_meV_per_atom": 8, "magnetic_order": "none"}, "notes_on_the_results": {"notes": ["Charges from +2 to −2 were calculated, in a supercell of 96 atoms whose images lie 13.2 Å apart. There, at one mean-value k-point, away from Γ, VASP relaxed 16 defect structures with PBEsol, and then, with r²SCAN+rVV10, the best at each charge that the defect held. A relaxation stops, often at its first step in the second functional, once it is predicted to gain under 4 meV more in the first or 8 meV in the second, and that gain is counted. One that runs out of steps may have up to 50 meV left. The size correction (after Kumagai and Oba) uses a static permittivity of 4.2 to 8.0 by axis. Of three sites it is on the one that is lowest at a charge of +2, by 0.20 and 1.32 eV in PBEsol. Its other charges were started only there, and on another site its levels may differ. Of the eight sites that S has, only three were calculated.", "VASP then ran DD-RSH-CAM on five of the defect's structures and on the perfect cell, with the atoms held. Those are the states that were stable in r²SCAN or might become so, and the hybrid hasn't tested any other charge. The valence-band top is the perfect cell's highest level, moved by r²SCAN's step from its k-point to the true top, and the gap of 4.4 eV is DD-RSH-CAM's by our DFT code. DD-RSH-CAM's share of exact exchange falls from 100% at short range to 22% at long range, which is the inverse of the crystal's electronic permittivity, and is half way between at 0.4 Å.", "As the Fermi level rises through the gap, the defect's charge goes from +2 to 0, then −1, then −2. (+2/0) lies 1.10 eV above the valence-band top and 3.29 eV below the conduction-band bottom. It takes more than one electron at once (negative U), and there the charge +1 lies 0.84 eV higher. (0/−1) lies 3.56 eV above the valence-band top and 0.82 eV below the conduction-band bottom. (−1/−2) lies 3.65 eV above the valence-band top and 0.74 eV below the conduction-band bottom.", "Counting from the valence-band top, the study from r²SCAN+rVV10's energies, in HSE06's gap of 3.5 eV, has (+2/0) at 0.62 eV; (0/−1) at 2.65 eV; (−1/−2) at 2.91 eV. That puts (+2/0) 2.85 eV, (0/−1) 0.82 eV and (−1/−2) 0.56 eV below HSE06's conduction-band bottom.", "At a charge of +2, one Ge atom nearby moves 1.5 Å away from the site, and then has 4 S at 2.19 to 2.42 Å, while one other Ge atom moves 0.9 Å away from the site. At a charge of 0, its 2 nearest Ge (at first 2.23 Å away) move about 0.2 Å inwards. At a charge of −1, with one unpaired electron and 70% of the atoms' spin on two Ge and two S, its 2 nearest Ge (at first 2.23 Å away) move about 0.3 Å inwards. At a charge of −2, its 2 nearest Ge (at first 2.23 Å away) move about 0.35 Å inwards.", "The charge −1 is stable by only 0.04 eV, which is within this method's error, so it may not be stable at all.", "The remaining notes are on the crystal's structure and ground state.", "The crystal lies 8 meV per atom above another structure of this formula, a measured one (COD 1528803) in space group I-42d, whose strongest bonds, judged by their lengths, form a three-dimensional network."]}, "run_times": {"this_property": ["Our DFT code, r²SCAN DFPT permittivity and Born charges with their ground state (48 atoms, 16 k-points, 16-point k-mesh for the density and further k-points of its own for the field's response): 3.8 min on 16 vCPUs (AMD EPYC).", "Our DFT code, RPA@r²SCAN dielectric matrix at one q-point with its ground state (48 atoms, 2 k-points, 5,171 empty bands, 100 eV screening cutoff): 15 min on 16 vCPUs (AMD EPYC).", "Our DFT code, DD-RSH-CAM single point (48 atoms, 4 k-points): 3.1 min on 32 vCPUs (AMD EPYC).", "Our DFT code, DD-RSH-CAM's screened stand-in single point with band energies (48 atoms, 4 k-points, bands at 2 k-points): 6.4 min on 32 vCPUs (AMD EPYC).", "Our DFT code, r²SCAN single point, 2 runs (48 atoms): 10 s (8 k-points) and 20 s (36 k-points) on 16 vCPUs (AMD EPYC).", "Our DFT code, r²SCAN single point with band energies, 3 runs (48 atoms): from 15 s (8 k-points, bands at 15 k-points) to 27 s (8 k-points, bands at 37 k-points) on 16 vCPUs (AMD EPYC), summing to 63 s.", "Our DFT code, HSE06 single point with band energies (48 atoms, 4 k-points, bands at 2 k-points): 3.3 min on 32 vCPUs (AMD EPYC).", "Our DFT code, r²SCAN DFPT Γ-point phonons, permittivity and Born charges with their ground state (48 atoms, 16 k-points, 16-point k-mesh for the density and further k-points of its own for the field's response): 8.4 min on 16 vCPUs (AMD EPYC).", "pydefect, finite-size charge corrections, 20 runs: 2 to 3 s each on 4 vCPUs, summing to 50 s.", "Its runs, timed or not, include those on the perfect crystal, and the semilocal search for the defect's structures."]}}